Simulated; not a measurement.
{"material": "amorphous Ga₀.₉Mg₀.₁O₁.₄₅ on 4H-SiC", "family": "amorphous insulators on GaN and silicon carbide", "design": {"channel": "4H-SiC", "host": "Ga", "guest": "Mg", "share": 0.1, "nitrogen": 0}, "what": "one cell of amorphous Ga₀.₉Mg₀.₁O₁.₄₅", "formula": "Ga46Mg5O74", "method": "Quenched from the melt with the learned potential PET-MAD, which also gave the vibrations, and relaxed with its cell in r²SCAN (our DFT code). The gap with vibrations is from one snapshot, so its difference from the gap at rest is noisy. A gap is at Γ. It passes over one filled level for every 20 anions, and up to as many empty ones that are spread over fewer than ten atoms. The optical permittivity is from r²SCAN in VASP.", "check_against_measurements": {"summary": "Barriers for holes were compared with 18 photoemission values from three groups, mostly of simple oxides on GaN. A change of insulator within one group's values was 0.63 eV off, against 1.03 eV for predicting no change, but among the metal oxides alone it was hardly better than predicting no change. Barriers for electrons failed the same check (1.6 eV off, no better than no change), and oxynitrides, the interface's own dipole and the other properties are unchecked.", "properties": {"barrier for holes": {"bar": "missed, with an error in a change of 0.63 eV, where 0.5 was allowed and predicting no change gives 1.03", "least_change_taken_as_resolved": "0.65 eV"}}, "failed": {"barrier for electrons": "an error in a change of 1.63 eV, against a bar of 0.50 and 1.60 for predicting no change"}}, "known_limit": "Against 12 measured cases on GaN and SiC, ten of this method's conduction edges were within about 0.8 eV, as often high as low. MgO's was about 3 eV too low, and that of an oxide of Al and Ti 1.5 eV too high. So a change in the barrier for electrons between insulators was no better than predicting none.", "caveats": ["By our own rule, a cell is partly crystallised if its cations' strongest Bragg peak is over half a perfect crystal's. Glassy ones have 0.15 to 0.4 of it, and some lie between.", "The hybrid's gaps of these glasses can miss those of real films by about 2 eV either way. Silica's is 9.9 eV against a measured 8.9 (Afanas'ev and Stesmans, 2000), and MgO's barriers on GaN are 2.3 eV for holes and 0.1 for electrons, against a measured 1.2 and 2.8 (Supardan and colleagues, 2019)."], "quench_ps": 15.0, "partly_crystallised": false, "density_g_cm3": 4.94, "optical_permittivity_zz": 3.441, "gap_ev": {"r2scan": 2.711, "hse06": 3.855, "dielectric_dependent_pbe0": 4.995, "dielectric_dependent_pbe0_with_vibrations": 4.74}, "cations": {"Ga": {"anions_around": 4.587, "median_bond_angstrom": 1.887}, "Mg": {"anions_around": 4.4, "median_bond_angstrom": 2.001}}, "largest_force_left_ev_angstrom": 0.051, "structure_from_learned_potential": {"lattice_angstrom": [[11.487, 0.0, 0.0], [0.0, 11.487, 0.0], [0.0, 0.0, 11.487]], "sites_fractional": [["Ga", 0.6313, 0.9485, 0.6811], ["O", 0.6693, 0.6618, 0.4532], ["O", 0.0148, 0.0399, 0.9668], ["O", 0.3964, 0.1997, 0.7695], ["Ga", 0.3561, 0.6426, 0.462], ["O", 0.0655, 0.8571, 0.6389], ["O", 0.034, 0.2605, 0.1192], ["Ga", 0.1833, 0.2739, 0.0322], ["Mg", 0.3036, 0.7464, 0.9375], ["Mg", 0.596, 0.6946, 0.8538], ["Ga", 0.8369, 0.5921, 0.9579], ["O", 0.7219, 0.3399, 0.7423], ["O", 0.5898, 0.905, 0.5269], ["Ga", 0.8767, 0.5315, 0.2293], ["O", 0.8712, 0.6902, 0.6328], ["Ga", 0.8059, 0.7896, 0.7412], ["O", 0.2283, 0.351, 0.1893], ["O", 0.2391, 0.0358, 0.3197], ["O", 0.4723, 0.4738, 0.1071], ["O", 0.7686, 0.7273, 0.8879], ["O", 0.9349, 0.8563, 0.8308], ["Ga", 0.6104, 0.5627, 0.1135], ["O", 0.5391, 0.6759, 0.2161], ["Ga", 0.8056, 0.2214, 0.8022], ["O", 0.5138, 0.3322, 0.3021], ["Ga", 0.3962, 0.336, 0.1852], ["O", 0.5092, 0.3106, 0.5874], ["O", 0.2273, 0.0998, 0.0531], ["Ga", 0.8164, 0.0903, 0.5964], ["O", 0.0598, 0.5656, 0.2076], ["Ga", 0.8953, 0.3133, 0.0566], ["Ga", 0.4748, 0.1869, 0.363], ["O", 0.4432, 0.7771, 0.4207], ["Ga", 0.9166, 0.0553, 0.1036], ["Ga", 0.686, 0.9694, 0.4125], ["O", 0.7646, 0.0854, 0.8808], ["Ga", 0.1511, 0.9989, 0.6142], ["Ga", 0.9541, 0.1182, 0.3964], ["O", 0.8938, 0.507, 0.8304], ["O", 0.3468, 0.318, 0.0136], ["Ga", 0.4583, 0.2503, 0.9138], ["Ga", 0.0103, 0.8165, 0.035], ["Ga", 0.827, 0.6349, 0.4847], ["O", 0.4345, 0.6681, 0.6129], ["O", 0.8684, 0.2192, 0.494], ["Ga", 0.1805, 0.5303, 0.6534], ["O", 0.9852, 0.6617, 0.9999], ["Ga", 0.4793, 0.9635, 0.9005], ["O", 0.4355, 0.5074, 0.4367], ["Ga", 0.081, 0.3371, 0.2563], ["O", 0.6027, 0.5204, 0.7111], ["O", 0.3188, 0.2734, 0.4161], ["O", 0.1566, 0.257, 0.8624], ["O", 0.4216, 0.9162, 0.1959], ["Mg", 0.5892, 0.4709, 0.361], ["O", 0.0937, 0.6365, 0.7424], ["Ga", 0.496, 0.1507, 0.6442], ["O", 0.4173, 0.1668, 0.207], ["Ga", 0.5739, 0.9722, 0.2073], ["O", 0.9142, 0.5049, 0.5323], ["O", 0.8663, 0.471, 0.0769], ["O", 0.3368, 0.9118, 0.9431], ["Ga", 0.8655, 0.3713, 0.4538], ["O", 0.075, 0.7866, 0.3876], ["Ga", 0.6296, 0.4221, 0.8575], ["O", 0.9125, 0.2896, 0.8987], ["Ga", 0.2049, 0.1567, 0.4323], ["Ga", 0.1873, 0.9908, 0.9371], ["O", 0.2633, 0.8959, 0.5502], ["O", 0.2048, 0.6291, 0.5266], ["O", 0.8578, 0.6633, 0.3276], ["O", 0.2087, 0.1542, 0.5984], ["O", 0.6597, 0.1185, 0.6381], ["O", 0.4423, 0.0994, 0.5004], ["O", 0.0757, 0.2388, 0.3794], ["O", 0.7021, 0.5218, 0.2424], ["O", 0.7345, 0.6997, 0.1101], ["O", 0.492, 0.9934, 0.7391], ["O", 0.709, 0.4139, 0.4729], ["O", 0.808, 0.1816, 0.0954], ["O", 0.2861, 0.6782, 0.2978], ["Mg", 0.0913, 0.9405, 0.3097], ["Ga", 0.3809, 0.3791, 0.5149], ["O", 0.6228, 0.2849, 0.9485], ["Ga", 0.3138, 0.0511, 0.18], ["Ga", 0.5696, 0.7381, 0.5543], ["Ga", 0.1055, 0.5629, 0.0502], ["O", 0.1801, 0.0271, 0.7793], ["O", 0.4239, 0.6367, 0.8643], ["O", 0.7903, 0.943, 0.6907], ["Ga", 0.2374, 0.1792, 0.753], ["Ga", 0.7238, 0.8382, 0.0225], ["O", 0.461, 0.4181, 0.8531], ["O", 0.1063, 0.4256, 0.9772], ["O", 0.9174, 0.1317, 0.7181], ["O", 0.6379, 0.7736, 0.7018], ["O", 0.3202, 0.4542, 0.6545], ["O", 0.5802, 0.8433, 0.9386], ["O", 0.6621, 0.5449, 0.9561], ["O", 0.0644, 0.4238, 0.6886], ["O", 0.5089, 0.1038, 0.9732], ["Ga", 0.6715, 0.1337, 0.0074], ["Ga", 0.6429, 0.3945, 0.6133], ["O", 0.8303, 0.0066, 0.4593], ["O", 0.6733, 0.9901, 0.089], ["Ga", 0.6983, 0.7053, 0.2767], ["O", 0.2595, 0.6029, 0.02], ["Ga", 0.0708, 0.7897, 0.7816], ["O", 0.9661, 0.0441, 0.253], ["Ga", 0.3797, 0.4978, 0.9771], ["Ga", 0.441, 0.5468, 0.7256], ["Ga", 0.9467, 0.5518, 0.6898], ["Ga", 0.1292, 0.7006, 0.2647], ["O", 0.0725, 0.0323, 0.4705], ["O", 0.599, 0.0773, 0.3274], ["O", 0.8738, 0.8971, 0.0637], ["O", 0.1083, 0.8284, 0.1635], ["O", 0.1404, 0.8247, 0.9232], ["Ga", 0.151, 0.7833, 0.5236], ["O", 0.928, 0.3972, 0.3058], ["Ga", 0.9124, 0.0158, 0.8391], ["O", 0.6685, 0.864, 0.293], ["Ga", 0.4162, 0.7641, 0.2594], ["Ga", 0.0381, 0.3748, 0.8415], ["Mg", 0.4131, 0.934, 0.4913]]}, "structure_after_r2scan": {"lattice_angstrom": [[11.406, 0.224, -0.025], [0.224, 11.577, -0.031], [-0.025, -0.031, 11.49]], "sites_fractional": [["Ga", 0.6264, 0.9473, 0.6781], ["O", 0.6692, 0.6633, 0.4513], ["O", 0.0155, 0.0364, 0.967], ["O", 0.3938, 0.2076, 0.7657], ["Ga", 0.3563, 0.6443, 0.4581], ["O", 0.0673, 0.8603, 0.6433], ["O", 0.0344, 0.2586, 0.1196], ["Ga", 0.1831, 0.2746, 0.0324], ["Mg", 0.3073, 0.7486, 0.9405], ["Mg", 0.5953, 0.6988, 0.8544], ["Ga", 0.8373, 0.5957, 0.9652], ["O", 0.7223, 0.3351, 0.7423], ["O", 0.5851, 0.9044, 0.5239], ["Ga", 0.8845, 0.5326, 0.2301], ["O", 0.8714, 0.6887, 0.6323], ["Ga", 0.8038, 0.7879, 0.7415], ["O", 0.2265, 0.3485, 0.1906], ["O", 0.2457, 0.0355, 0.3253], ["O", 0.4698, 0.4718, 0.1122], ["O", 0.7681, 0.7252, 0.8861], ["O", 0.9331, 0.8517, 0.8333], ["Ga", 0.6059, 0.5579, 0.1119], ["O", 0.5411, 0.6886, 0.1934], ["Ga", 0.8108, 0.2199, 0.806], ["O", 0.5138, 0.3268, 0.3018], ["Ga", 0.3954, 0.3331, 0.1852], ["O", 0.5112, 0.3083, 0.5821], ["O", 0.2262, 0.1025, 0.054], ["Ga", 0.8129, 0.0863, 0.5973], ["O", 0.0601, 0.5705, 0.2084], ["Ga", 0.893, 0.3123, 0.059], ["Ga", 0.473, 0.1858, 0.3641], ["O", 0.4432, 0.7758, 0.4149], ["Ga", 0.917, 0.0547, 0.1045], ["Ga", 0.6862, 0.9635, 0.4133], ["O", 0.7663, 0.087, 0.8824], ["Ga", 0.1521, 0.9983, 0.6167], ["Ga", 0.9537, 0.1145, 0.3999], ["O", 0.8988, 0.5081, 0.8346], ["O", 0.3471, 0.3193, 0.0138], ["Ga", 0.4587, 0.2544, 0.9093], ["Ga", 0.0134, 0.8168, 0.0333], ["Ga", 0.8256, 0.6315, 0.4856], ["O", 0.4343, 0.6696, 0.6077], ["O", 0.8676, 0.2167, 0.4976], ["Ga", 0.1808, 0.5322, 0.6513], ["O", 0.9881, 0.6637, 0.9988], ["Ga", 0.4782, 0.9666, 0.9015], ["O", 0.4368, 0.5071, 0.432], ["Ga", 0.0815, 0.328, 0.2586], ["O", 0.6014, 0.5167, 0.7113], ["O", 0.314, 0.2797, 0.4187], ["O", 0.1536, 0.257, 0.8642], ["O", 0.4212, 0.9182, 0.1978], ["Mg", 0.5907, 0.4621, 0.358], ["O", 0.0935, 0.6364, 0.7425], ["Ga", 0.4914, 0.1517, 0.6413], ["O", 0.4145, 0.1658, 0.2087], ["Ga", 0.5737, 0.9711, 0.2072], ["O", 0.911, 0.4996, 0.5361], ["O", 0.8683, 0.4712, 0.0796], ["O", 0.3384, 0.9137, 0.9489], ["Ga", 0.8676, 0.3675, 0.4555], ["O", 0.0745, 0.7902, 0.387], ["Ga", 0.6291, 0.4229, 0.8573], ["O", 0.9132, 0.2916, 0.9011], ["Ga", 0.2098, 0.1582, 0.4373], ["Ga", 0.1868, 0.9924, 0.938], ["O", 0.2646, 0.8925, 0.5499], ["O", 0.204, 0.6305, 0.5245], ["O", 0.859, 0.6594, 0.3299], ["O", 0.2059, 0.152, 0.6001], ["O", 0.6541, 0.114, 0.6337], ["O", 0.4335, 0.1003, 0.4988], ["O", 0.0745, 0.2329, 0.3816], ["O", 0.699, 0.5251, 0.2423], ["O", 0.7498, 0.6983, 0.1076], ["O", 0.4886, 0.9967, 0.7411], ["O", 0.7088, 0.4103, 0.4727], ["O", 0.8071, 0.1831, 0.0959], ["O", 0.2876, 0.679, 0.2938], ["Mg", 0.0965, 0.9418, 0.312], ["Ga", 0.3822, 0.3837, 0.5125], ["O", 0.6218, 0.2867, 0.9484], ["Ga", 0.3129, 0.0527, 0.1811], ["Ga", 0.5669, 0.7398, 0.5518], ["Ga", 0.1079, 0.5637, 0.0521], ["O", 0.1846, 0.0286, 0.7805], ["O", 0.4257, 0.6449, 0.8606], ["O", 0.7869, 0.9397, 0.6909], ["Ga", 0.2353, 0.1792, 0.7538], ["Ga", 0.7269, 0.8382, 0.0243], ["O", 0.4585, 0.4223, 0.8544], ["O", 0.1084, 0.4267, 0.9806], ["O", 0.9164, 0.1234, 0.7186], ["O", 0.6351, 0.7739, 0.7003], ["O", 0.325, 0.46, 0.6526], ["O", 0.5827, 0.8469, 0.9407], ["O", 0.6602, 0.545, 0.9573], ["O", 0.0698, 0.4255, 0.6912], ["O", 0.5079, 0.108, 0.9694], ["Ga", 0.6701, 0.1347, 0.0079], ["Ga", 0.6428, 0.3905, 0.6128], ["O", 0.829, 0.0051, 0.4592], ["O", 0.6727, 0.9929, 0.0902], ["Ga", 0.6999, 0.7022, 0.2711], ["O", 0.2602, 0.6036, 0.0179], ["Ga", 0.0724, 0.788, 0.7825], ["O", 0.9681, 0.0456, 0.2536], ["Ga", 0.3768, 0.4933, 0.9802], ["Ga", 0.4403, 0.5547, 0.7245], ["Ga", 0.9467, 0.551, 0.6916], ["Ga", 0.128, 0.7029, 0.2646], ["O", 0.0725, 0.0276, 0.4727], ["O", 0.5968, 0.0729, 0.3298], ["O", 0.8751, 0.8998, 0.0626], ["O", 0.111, 0.8295, 0.1629], ["O", 0.1435, 0.8254, 0.9223], ["Ga", 0.1493, 0.7858, 0.5245], ["O", 0.931, 0.3976, 0.3086], ["Ga", 0.911, 0.0097, 0.8398], ["O", 0.6704, 0.8606, 0.2913], ["Ga", 0.4149, 0.7649, 0.2547], ["Ga", 0.0353, 0.381, 0.8454], ["Mg", 0.406, 0.9364, 0.4769]]}, "run_times": ["r²SCAN and HSE06 on the channel's crystal in our DFT code (8 atoms): 8 s on 16 vCPUs (Intel Xeon).", "melt, quench and vibrations of the glass with PET-MAD, 6 runs (125 atoms): 1,055 to 1,255 s each on 4 vCPUs (Intel Xeon).", "r²SCAN relaxation of the glass in our DFT code, 6 runs (125 atoms): 165 to 654 s each on 16 vCPUs (AMD EPYC, Intel Xeon).", "levels of the glass in our DFT code, once with HSE06 and twice with dielectric-dependent PBE0, 6 runs (125 atoms): 412 to 789 s each on 16 vCPUs (AMD EPYC, Intel Xeon).", "melt and quench of the insulator on the channel with PET-MAD, 10 runs (295 atoms): 1,247 to 1,895 s each on 16 vCPUs (AMD EPYC, Intel Xeon).", "r²SCAN relaxation of the stack in our DFT code, 10 runs (391 atoms): 173 to 507 s each on 16 vCPUs (AMD EPYC, Intel Xeon)."]}